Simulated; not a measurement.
{"formula": "La2MgCo", "space_group": "C2/m", "property": "orbital make-up of the electronic states", "method": {"name": "r²SCAN, with Löwdin's projections of the states", "program": "our DFT code", "known_error": "In our tests on 61 crystals, our DFT code and VASP agreed within 0.05 eV on a centre and 1 point on a share nine times in ten, but another choice of orbitals often changes a share by 10 to 60% of itself, and typically moves a centre by 0.1 eV, or by 0.3 for an early metal's d and 0.7 for a metal's p."}, "notes": ["Our DFT code projects the states on free atoms' orbitals, made orthogonal by Löwdin's method, and our own script averages over energy, so counts and shares are approximate.", "A shell's centre is the mean energy of the middle 80% of its filled states, over all its element's atoms, and its marks are the means around their 10% and 90% points. Its count includes its share of the bonds, so a formally empty shell has one too.", "Energies are from the Fermi level, and states are counted down to −12 eV, or −17 for La 5d. A shell may have gaps between its marks, so its centre is a mean and needn't be a level. Weight in a distant band can pull a mark far out, and the centre too.", "Densities of states are of both spins, and are converged to about 5%, except beside narrow peaks and in dips. Those at the Fermi level are averaged over about 0.1 eV, so beside a steep edge they take in its tail.", "The rest of the states lies in shells that aren't named, such as most elements' outer s, or in no orbital, as between the atoms. Most metals' empty p shells aren't projected on, so their neighbours' counts and shares take in part of that weight.", "The d shell of La is wide enough to take in part of the neighbours' states, so its weight in the filled states and at the Fermi level can be too high.", "The f shell of La is empty in the free atom, so its count is mixed in from other states, and its weight in the filled states and at the Fermi level depends much on the projection.", "The remaining notes are on the crystal's structure and ground state.", "r²SCAN puts the magnetic metals Cr, Fe and Co too low in energy beside many of their compounds, so one that has been made can seem unstable, most of all where that element is among its competing phases."], "caution": "The crystal's structure or ground state is in some doubt; see the notes after the results.", "structure": {"cell": {"a": 17.212, "b": 3.813, "c": 7.38, "beta": 113.1}, "sites": [["La", "4i", 0.137, 0, 0.1162], ["La", "4i", 0.1616, 0, 0.6527], ["Mg", "4i", 0.4892, 0, 0.2682], ["Co", "4i", 0.3144, 0, 0.0755]], "relaxed_in": "r²SCAN", "starting_structure": "a calculated one from the Alexandria database"}, "values": {"filled_shells": {"La 5d": {"electrons_per_atom": 2.5, "centre_eV": -1.58, "lower_mark_eV": -3.1, "upper_mark_eV": -0.3}, "La 4f": {"electrons_per_atom": 0.2, "centre_eV": -1.25, "lower_mark_eV": -2.4, "upper_mark_eV": -0.2}, "Co 3d": {"electrons_per_atom": 8.0, "centre_eV": -1.57, "lower_mark_eV": -2.3, "upper_mark_eV": -0.7}}, "states_at_the_fermi_level_per_eV_per_atom": 0.79, "mean_states_per_eV_per_atom_in_ranges_from_the_fermi_level": {"−1.5 to 0 eV": 1.24, "−0.3 to 0 eV": 0.9, "0 to 0.3 eV": 0.94, "0 to 1.5 eV": 1.01}, "shares_at_the_fermi_level_percent": {"La 5d": 57, "Co 3d": 16, "La 4f": 5, "the rest": 22}, "states_at_the_fermi_level_per_eV_per_atom_of_its_element": {"La 5d": 0.89, "La 4f": 0.083, "Co 3d": 0.51}}, "ground_state": {"method": "r²SCAN", "program": "our DFT code", "energy_above_hull_meV_per_atom": 76, "magnetic_order": "none"}, "notes_on_the_results": {"notes": ["Within 1.5 eV of the Fermi level the density of states, per eV and atom and averaged over about 0.1 eV, is highest (2.08) at −1.35 eV. It stays above half of that from −2.18 to −0.83 eV, which reaches beyond those 1.5 eV. Within 1.5 eV of the Fermi level it is lowest (0.78) at −0.05 eV.", "The remaining notes are on the crystal's structure and ground state.", "Started from a learned potential's guess instead, DFT relaxes the crystal into another form, with space group C2/m and 28.38 Å³ per atom, which is 24 meV per atom lower.", "Another structure of this formula, one from Alexandria in space group C2/m too, with much the same sites, lies 23 meV per atom below the crystal."]}, "run_times": {"this_property": ["Our DFT code, r²SCAN single point with density of states (8 atoms, 600 k-points, 3,240-point k-mesh for the density of states): 88 s on 16 vCPUs (AMD EPYC)."]}}